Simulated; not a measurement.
{"guest": "N", "face": "Nb(110)", "about": "N on the face and between the atoms under it. That bears on whether it gathers at the face of a growing film of Nb, or is buried in it.", "coverage": "1 N atom in the cell, or 1.6 on each nm²", "method": "Plane-wave PAW DFT in VASP 6.6.1, with its usual datasets at 450 eV. rev-vdW-DF2 made the structures, from the proposals of the learned potential PET-MAD. RPBE, BEEF-vdW and r²SCAN+rVV10 are single points on those, with all lengths scaled to each one's own lattice. The face is an ideal one, in a small cell with no other defect, and energies are electronic unless they say otherwise. The slab is Nb48, 11.6 Å thick with its lowest 16 atoms held, in a cell of 0.61 nm² by 25.1 Å. Its k-mesh is 3×3 for structures and 4×4 shifted for energies, which are extrapolated from a Gaussian smearing of 0.2 eV, and have a dipole correction. The slab's runs have no spin, and each state was tested for a magnet from one start in rev-vdW-DF2. Against rev-vdW-DF2's, lengths are +1.2% in RPBE, +0.8% in BEEF-vdW, +0.1% in r²SCAN+rVV10. A depth is measured from the surface that a ball of radius 4 Å traces as it rolls over the film's nuclei. An atom is on the face where that is negative, shallow down to 2.15 Å, and deep from there to 4.3 Å.", "search": "PET-MAD relaxed 66 starts of the atom, on the face and under it, and found 6 minima that leave the other atoms on their sites. DFT relaxed the lowest few of each zone. A zone's state is the lowest that ended there. Any structure in which whole planes of the film had slid was set aside, even if lower, since these values are for the unfaulted film. PET-MAD then tried 7 bands between near minima, and 48 pushes of the atom. A top is the highest saddle that DFT converged on the lowest route that was found between two states, and was followed down on both sides. A route may begin at any site on the face whose depth is less than −0.8 Å, since moves along the face are taken to be easier. A lower state or route may exist, and a hop this near the face needn't have the bulk's barrier.", "known_errors": ["Our check against measurements, mostly quoted ones, had only lone atoms in pure metals, with no halogen and only two on a lattice site. It added the interstitials' zero-point energies. For the deepest H's energy against the enthalpy of solution in the bulk, in 14 cases (H), rev-vdW-DF2 was off by a mean 0.11 eV (24% of their mean size), and by 21% in the changes between them, which met our mark. The first figure is 42% in RPBE, 52% in BEEF-vdW and 23% in r²SCAN+rVV10. For the face's state against the deepest, beside the enthalpy of segregation, in 15 cases (C, S, Si and H), rev-vdW-DF2 was off by a mean 0.29 eV (23% of their mean size), and by 56% in the changes between them, which missed our mark. The first figure is 25% in RPBE, 25% in BEEF-vdW and 30% in r²SCAN+rVV10. Those on a lattice site were off by 0.70 eV (50%) and 0.75 eV (79%), against measurements that we had marked beforehand as weak.", "For the barriers against measured ones, most of which are of diffusion in the bulk and were set beside the inner hop's, in 15 cases (C, H, N and O), rev-vdW-DF2 was off by a mean 0.24 eV (18% of their mean size), and by 34% in the changes between them, which missed our mark. The first figure is 17% in RPBE, 19% in BEEF-vdW and 19% in r²SCAN+rVV10.", "In random samples, the differences between a case's states and tops moved by a mean 0.01 eV (1% of their mean size) and at most 0.10 eV, in 174 cases, with two more k-points each way in rev-vdW-DF2. Lone atoms' formation energies then moved by a mean 0.01 eV (1% of their mean size) and at most 0.14 eV, in 171 cases. The Bader charges' grid wasn't tested.", "Our DFT code, a second code with its own datasets, differed on the energies between states and tops by a mean 0.02 eV (1% of their mean size) and at most 0.14 eV, in 122 cases, and in r²SCAN+rVV10 by a mean 0.02 eV (1% of their mean size) and at most 0.15 eV, in 122 cases. It didn't repeat the formation energies.", "On lattice sites, a larger slab moved those differences in rev-vdW-DF2 by a mean 0.11 eV (13% of their mean size) and at most 0.53 eV, in 18 cases, and the formation energies by a mean 0.09 eV (5% of their mean size) and at most 0.59 eV, in 20 cases.", "Between the atoms, a larger slab moved those differences in rev-vdW-DF2 by a mean 0.08 eV (4% of their mean size) and at most 0.37 eV, in 9 cases, and the formation energies by a mean 0.05 eV (4% of their mean size) and at most 0.20 eV, in 9 cases.", "With three times the starts, on the same potential, 1 of 119 states and 1 of 15 tops were new or over 0.05 eV lower."], "states": {"on the face": {"formation_energy_eV": {"from": "NH3 less 3/2 H2, in the gas", "rev-vdW-DF2": -1.87, "RPBE": -1.43, "BEEF-vdW": -1.64, "r²SCAN+rVV10": -2.01, "range": "0.58 eV, 33% of their mean size", "signs": "agree"}, "in_rev-vdW-DF2": {"depth_Å": -0.69, "height_over_the_clean_face's_outermost_atoms_Å": 0.21, "nearest_neighbours_Å": {"Nb": [2.01, 2.01, 2.22, 2.22, 2.41]}, "bader_charge_e": -1.54, "largest_move_of_a_film_atom_Å": 0.37, "strain_energy_of_the_film_without_its_guests_on_the_structures_mesh_eV": 0.59, "wavenumbers_cm-1": "293 431 687", "it_and_its_neighbours_Å": "N 0.00 0.00 0.21; Nb -1.64 1.16 0.04; Nb 1.64 -1.16 0.04; Nb 1.27 1.80 -0.02; Nb -1.27 -1.80 -0.02; Nb 0.00 0.00 -2.19"}}, "shallow": {"formation_energy_eV": {"from": "NH3 less 3/2 H2, in the gas", "rev-vdW-DF2": -1.48, "RPBE": -0.91, "BEEF-vdW": -1.14, "r²SCAN+rVV10": -1.6, "range": "0.69 eV, 54% of their mean size", "signs": "agree"}, "energy_over_that_on_the_face_eV": {"rev-vdW-DF2": 0.39, "RPBE": 0.52, "BEEF-vdW": 0.5, "r²SCAN+rVV10": 0.41, "range": "0.13 eV, 29% of their mean size", "signs": "agree"}, "in_rev-vdW-DF2": {"depth_Å": 0.74, "height_over_the_clean_face's_outermost_atoms_Å": -0.96, "nearest_neighbours_Å": {"Nb": [2.01, 2.08, 2.19, 2.19, 2.23, 2.23]}, "bader_charge_e": -1.62, "largest_move_of_a_film_atom_Å": 0.6, "strain_energy_of_the_film_without_its_guests_on_the_structures_mesh_eV": 0.92, "wavenumbers_cm-1": "453 472 661", "it_and_its_neighbours_Å": "N 0.00 0.00 -0.96; Nb 0.81 1.15 0.47; Nb -0.84 -1.18 -2.45; Nb -1.98 -0.08 -0.03; Nb 0.59 -1.90 -0.03; Nb -0.67 1.78 -2.13; Nb 1.90 -0.04 -2.13"}}, "deep": {"formation_energy_eV": {"from": "NH3 less 3/2 H2, in the gas", "rev-vdW-DF2": -1.82, "RPBE": -1.24, "BEEF-vdW": -1.48, "r²SCAN+rVV10": -1.96, "range": "0.72 eV, 44% of their mean size", "signs": "agree"}, "energy_over_that_on_the_face_eV": {"rev-vdW-DF2": 0.04, "RPBE": 0.19, "BEEF-vdW": 0.16, "r²SCAN+rVV10": 0.04, "range": "0.15 eV, 140% of their mean size", "signs": "agree"}, "in_rev-vdW-DF2": {"depth_Å": 3.14, "height_over_the_clean_face's_outermost_atoms_Å": -3.36, "nearest_neighbours_Å": {"Nb": [2.04, 2.04, 2.21, 2.21, 2.23, 2.23]}, "bader_charge_e": -1.63, "largest_move_of_a_film_atom_Å": 0.48, "strain_energy_of_the_film_without_its_guests_on_the_structures_mesh_eV": 0.94, "wavenumbers_cm-1": "459 472 701", "it_and_its_neighbours_Å": "N 0.00 0.00 -3.36; Nb 0.82 1.16 -1.90; Nb -0.84 -1.18 -4.79; Nb -0.65 1.80 -4.48; Nb 1.91 -0.01 -4.48; Nb 0.65 -1.80 -2.22; Nb -1.92 0.02 -2.22"}}}, "barriers": {"rates": "By transition-state theory for one atom, at kT/h over the highest in free energy of the top and the two states, with no tunnelling or count of equivalent paths. Only that atom vibrates, harmonically and as in rev-vdW-DF2, with modes under 50 cm⁻¹ raised to that. At a top it has the two modes across its own motion.", "°C": [200, 300, 400], "from the face to the shallow state": {"route": "PET-MAD's route has 1 saddle.", "inward": {"barrier_eV": {"rev-vdW-DF2": 1.25, "RPBE": 1.25, "BEEF-vdW": 1.24, "r²SCAN+rVV10": 1.28, "range": "0.04 eV, 3% of their mean size"}, "rev-vdW-DF2_zero_point_change_to_the_top_eV": -0.02, "rev-vdW-DF2_prefactor_at_300_°C_per_s": "6.5e+12", "log10_rate_constant_per_s": {"rev-vdW-DF2": [-0.3, 2.0, 3.6], "RPBE": [-0.3, 2.0, 3.6], "BEEF-vdW": [-0.1, 2.2, 3.8], "r²SCAN+rVV10": [-0.7, 1.7, 3.4], "range": [0.6, 0.5, 0.4]}}, "outward": {"barrier_eV": {"rev-vdW-DF2": 0.86, "RPBE": 0.73, "BEEF-vdW": 0.74, "r²SCAN+rVV10": 0.88, "range": "0.15 eV, 19% of their mean size"}, "rev-vdW-DF2_zero_point_change_to_the_top_eV": -0.03, "rev-vdW-DF2_prefactor_at_300_°C_per_s": "8.8e+12", "log10_rate_constant_per_s": {"rev-vdW-DF2": [4.0, 5.6, 6.8], "RPBE": [5.5, 6.8, 7.8], "BEEF-vdW": [5.4, 6.8, 7.7], "r²SCAN+rVV10": [3.9, 5.5, 6.6], "range": [1.6, 1.3, 1.2]}}, "top_in_rev-vdW-DF2": {"depth_Å": -0.23, "height_over_the_clean_face's_outermost_atoms_Å": -0.19, "nearest_neighbours_Å": {"Nb": [1.95, 1.96, 2.07, 2.25]}, "bader_charge_e": -1.49, "largest_move_of_a_film_atom_Å": 0.43, "strain_energy_of_the_film_without_its_guests_on_the_structures_mesh_eV": 0.74, "wavenumbers_cm-1": "415 639", "it_and_its_neighbours_Å": "N 0.00 0.00 -0.19; Nb 0.61 -1.83 0.10; Nb 0.79 1.77 0.09; Nb -2.04 0.27 0.05; Nb -0.68 -0.57 -2.26"}, "minima_on_its_two_sides_in_rev-vdW-DF2": {"outer": {"is": "on the face", "depth_Å": -0.7, "eV_against_the_top_on_the_structures_mesh": -1.31}, "inner": {"is": "shallow", "depth_Å": 0.73, "eV_against_the_top_on_the_structures_mesh": -0.91}}}, "from the shallow state to the deep state": {"route": "PET-MAD's route has 2 saddles, of which DFT tried the highest 2.", "inward": {"barrier_eV": {"rev-vdW-DF2": 1.55, "RPBE": 1.45, "BEEF-vdW": 1.45, "r²SCAN+rVV10": 1.62, "range": "0.17 eV, 11% of their mean size"}, "rev-vdW-DF2_zero_point_change_to_the_top_eV": -0.03, "rev-vdW-DF2_prefactor_at_300_°C_per_s": "8.4e+12", "log10_rate_constant_per_s": {"rev-vdW-DF2": [-3.3, -0.4, 1.6], "RPBE": [-2.2, 0.5, 2.3], "BEEF-vdW": [-2.2, 0.4, 2.3], "r²SCAN+rVV10": [-4.0, -1.0, 1.1], "range": [1.8, 1.5, 1.2]}}, "outward": {"barrier_eV": {"rev-vdW-DF2": 1.89, "RPBE": 1.78, "BEEF-vdW": 1.79, "r²SCAN+rVV10": 1.98, "range": "0.20 eV, 11% of their mean size"}, "rev-vdW-DF2_zero_point_change_to_the_top_eV": -0.03, "rev-vdW-DF2_prefactor_at_300_°C_per_s": "8.6e+12", "log10_rate_constant_per_s": {"rev-vdW-DF2": [-6.9, -3.4, -0.9], "RPBE": [-5.7, -2.4, -0.1], "BEEF-vdW": [-5.9, -2.5, -0.2], "r²SCAN+rVV10": [-7.8, -4.1, -1.6], "range": [2.1, 1.7, 1.5]}}, "top_in_rev-vdW-DF2": {"depth_Å": 2.7, "height_over_the_clean_face's_outermost_atoms_Å": -2.82, "nearest_neighbours_Å": {"Nb": [1.99, 2.02, 2.02, 2.07]}, "bader_charge_e": -1.51, "largest_move_of_a_film_atom_Å": 0.24, "strain_energy_of_the_film_without_its_guests_on_the_structures_mesh_eV": 0.77, "wavenumbers_cm-1": "521 545", "it_and_its_neighbours_Å": "N 0.00 0.00 -2.82; Nb 0.34 0.48 -4.72; Nb 1.77 -0.68 -2.13; Nb -1.23 1.44 -2.13; Nb -1.12 -1.58 -2.10"}, "minima_on_its_two_sides_in_rev-vdW-DF2": {"outer": {"is": "shallow", "depth_Å": 2.07, "eV_against_the_top_on_the_structures_mesh": -1.3}, "inner": {"is": "deep", "depth_Å": 3.15, "eV_against_the_top_on_the_structures_mesh": -1.86}}}}, "run_times": ["rev-vdW-DF2 single points on a crystal at several volumes in VASP (1 atoms): 382 s on 16 vCPUs (AMD EPYC).", "RPBE single points on a crystal at several volumes in VASP (1 atoms): 25 s on 16 vCPUs (Intel Xeon).", "BEEF-vdW single points on a crystal at several volumes in VASP (1 atoms): 380 s on 16 vCPUs (AMD EPYC).", "r²SCAN+rVV10 single points on a crystal at several volumes in VASP (1 atoms): 96 s on 16 vCPUs (AMD EPYC).", "a search with the learned potential PET-MAD, 6 runs (48 to 49 atoms): 13 to 736 s each on 16 vCPUs (AMD EPYC, Intel Xeon).", "rev-vdW-DF2 relaxation of a slab in VASP, with the learned potential PET-MAD choosing the steps, 7 runs (48 to 49 atoms): 1,000 to 3,145 s each on 16 vCPUs (AMD EPYC, Intel Xeon).", "rev-vdW-DF2 single point on a slab in VASP, with Bader's charges by critic2, 6 runs (48 to 49 atoms): 861 to 1,199 s each on 16 vCPUs (AMD EPYC, Intel Xeon).", "RPBE, BEEF-vdW and r²SCAN+rVV10 single points on a slab in VASP, 6 runs (48 to 49 atoms): 2,498 to 6,435 s each on 16 vCPUs (AMD EPYC, Intel Xeon).", "rev-vdW-DF2 test for spin in VASP (48 atoms): 1,740 s on 16 vCPUs (AMD EPYC).", "rev-vdW-DF2 test for spin, force constants of a guest, and single point without it in VASP, 5 runs (49 atoms): 3,267 to 6,200 s each on 16 vCPUs (AMD EPYC, Intel Xeon).", "rev-vdW-DF2 search for a saddle in VASP, with the learned potential PET-MAD choosing the steps, 3 runs (49 atoms): 2,527 to 4,304 s each on 16 vCPUs (AMD EPYC).", "rev-vdW-DF2 relaxations from a saddle's two sides in VASP, with the learned potential PET-MAD choosing the steps, 2 runs (49 atoms): 6,480 to 7,628 s each on 16 vCPUs (AMD EPYC).", "rev-vdW-DF2 relaxation of a molecule, and its single points in four functionals, in VASP, 2 runs (2 to 4 atoms): 132 to 197 s each on 16 vCPUs (AMD EPYC, Intel Xeon)."]}